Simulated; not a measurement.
{"formula": "SrRuVO6", "space_group": "P3", "property": "phonon spectrum", "method": {"name": "harmonic phonons by finite displacements in r²SCAN", "program": "The DFT code for the forces and phonopy 4.13 for the interpolation, with our own scripts for the force constants and sums", "known_error": "In our tests of r²SCAN on magnetic insulators, mostly with a U, the highest optical frequency at Γ, without any longitudinal shift, was typically 1% from the measured one and at worst 35% (17 crystals), and the entropy, which lacks the spins' part, up to 22% too low (4)."}, "notes": ["The force constants are from frozen waves at 8 distinct wavevectors, on a superlattice that is at least 10 Å across.", "In its magnetic state the force constants repeat in a cell 2 times the primitive one, in which modes are counted.", "The LO–TO splitting is from Born charges and ε∞ found by perturbation theory with PBEsol+U, on the crystal as relaxed in PBEsol+U, with a U of 3.5 eV on Ru and 2.4 eV on V, so the longitudinal modes and the highest frequency are less sure than the rest.", "The modes are counted in a larger cell than the crystal's primitive one, and each wave holds several of the crystal's own. So Γ, the zone's boundary and a wave that doubles the cell are here the larger cell's, and no frequency counts as the crystal's value at one of those.", "The sums over the modes are given whether or not the crystal survives to each temperature, and leave out anharmonicity, thermal expansion and the spins' part.", "An instability between the calculated wavevectors could be missed, as could a weak one to a uniform strain.", "The Debye temperature is that of a Debye spectrum with the same mean frequency, and can lie far from the usual one, which rests on the sound waves.", "The dispersion's lines are in the reciprocal axes of the conventional cell, and run from Γ up to the wave that doubles the cell in which modes are counted, so each point also has the modes that are folded onto it. A point with * is interpolated, which is least sure for the lowest branches, and can make a real mode imaginary. At ζ = 0 the longitudinal modes have their shift for that direction. The moments make some equivalent directions unlike. Each line is only one of those, and its indices don't say which.", "Wavevectors q are in the reciprocal axes of the conventional cell.", "The remaining notes are on the crystal's structure and ground state.", "A non-collinear magnetic order, of which none was calculated, may be lower.", "r²SCAN can choose the wrong magnetic order, or give one to a crystal that really has none."], "caution": "The crystal's structure or ground state is in some doubt; see the notes after the results.", "structure": {"cell": {"a": 5.094, "c": 5.345}, "sites": [["Sr", "1a", 0, 0, 0], ["Ru", "1b", "1/3", "2/3", 0.4649], ["V", "1c", "2/3", "1/3", 0.528], ["O", "3d", 0.3787, 0.3682, 0.6847], ["O", "3d", 0.3909, 0.0095, 0.2877]], "relaxed_in": "r²SCAN", "starting_structure": "a calculated one from the Alexandria database"}, "values": {"has_imaginary_modes": false, "highest_frequency_cm-1": 764, "dispersion_in_the_larger_cell_cm-1": {"(ζ, 0, 0)": {"ζ = 0": [0, 0, 0, 48, 81, 99, 119, 120, 132, 133, 137, 155, 172, 195, 208, 211, 212, 214, 231, 248, 258, 260, 266, 282, 283, 304, 305, 314, 324, 350, 390, 393, 450, 456, 457, 468, 489, 501, 509, 518, 539, 557, 571, 589, 660, 673, 675, 677, 691, 713, 729, 738, 739, 740], "ζ = 1/4*": [30, 67, 76, 89, 99, 104, 108, 117, 124, 129, 136, 152, 173, 183, 202, 212, 217, 220, 238, 243, 253, 262, 273, 277, 283, 296, 305, 310, 335, 338, 392, 395, 446, 447, 458, 470, 479, 494, 507, 510, 544, 547, 584, 602, 654, 669, 672, 676, 694, 708, 730, 736, 740, 749], "ζ = 1/2": [49, 62, 80, 81, 95, 99, 119, 127, 130, 132, 141, 155, 194, 196, 208, 211, 214, 216, 231, 232, 249, 254, 266, 272, 283, 287, 300, 304, 340, 351, 389, 393, 445, 450, 467, 469, 485, 488, 508, 517, 531, 539, 588, 595, 660, 666, 676, 677, 690, 701, 728, 732, 738, 752]}, "(ζ, ζ, 0)": {"ζ = 0": [0, 0, 0, 48, 81, 99, 119, 120, 132, 133, 137, 155, 172, 195, 208, 211, 212, 213, 231, 248, 258, 260, 266, 282, 283, 304, 305, 314, 323, 350, 390, 393, 450, 456, 457, 468, 489, 502, 509, 518, 539, 557, 571, 589, 660, 673, 675, 677, 691, 713, 729, 738, 739, 740], "ζ = 1/3*": [67, 76, 78, 83, 96, 110, 112, 118, 120, 124, 145, 167, 170, 190, 195, 206, 214, 217, 244, 253, 253, 262, 268, 282, 287, 293, 300, 312, 319, 340, 388, 396, 442, 451, 463, 465, 482, 495, 504, 505, 527, 560, 594, 596, 653, 666, 671, 680, 688, 715, 722, 731, 736, 746], "ζ = 1/2": [49, 62, 80, 81, 95, 99, 119, 126, 130, 132, 141, 155, 195, 195, 208, 211, 214, 216, 230, 233, 249, 253, 266, 272, 283, 286, 299, 305, 341, 350, 390, 392, 446, 449, 467, 468, 485, 488, 507, 517, 531, 538, 589, 595, 661, 666, 676, 676, 691, 702, 727, 732, 738, 752]}, "(0, 0, ζ)": {"ζ = 0": [0, 0, 0, 48, 81, 99, 119, 120, 120, 132, 155, 169, 175, 195, 208, 210, 211, 213, 231, 248, 258, 260, 266, 268, 283, 284, 304, 313, 314, 350, 390, 393, 394, 450, 463, 468, 489, 501, 502, 518, 539, 571, 571, 589, 610, 660, 675, 675, 677, 691, 714, 729, 739, 760], "ζ = 1/4*": [43, 50, 59, 73, 83, 91, 113, 118, 121, 135, 146, 166, 183, 195, 203, 205, 208, 217, 232, 250, 256, 262, 263, 268, 277, 285, 301, 314, 316, 345, 391, 395, 398, 446, 461, 466, 488, 498, 503, 513, 536, 576, 579, 591, 611, 659, 669, 671, 678, 697, 711, 734, 747, 764], "ζ = 1/2": [61, 68, 68, 80, 95, 105, 105, 106, 126, 130, 141, 164, 190, 196, 199, 200, 211, 215, 232, 253, 258, 259, 260, 269, 271, 287, 299, 315, 316, 341, 393, 399, 400, 446, 466, 467, 486, 499, 501, 508, 531, 583, 583, 595, 609, 664, 664, 665, 677, 703, 713, 733, 753, 763]}}, "density_of_states": {"bin_width_cm-1": 40, "percent_of_modes": [0, 5, 9, 7, 5, 8, 10, 8, 4, 4, 1, 7, 7, 3, 4, 1, 7, 4, 7, 0]}, "mean_frequency_cm-1": 365, "mean_frequency_by_element_cm-1": {"Sr": 121, "Ru": 249, "V": 312, "O": 435}, "debye_temperature_of_the_mean_frequency_K": 701, "widest_gap_cm-1": 33, "branch_groups": [{"branches": 30, "range_cm-1": [0, 351], "kinetic_energy_percent": {"O": 49, "Sr": 20, "Ru": 16, "V": 15}}, {"branches": 10, "range_cm-1": [384, 518], "kinetic_energy_percent": {"O": 92}}, {"branches": 14, "range_cm-1": [527, 764], "kinetic_energy_percent": {"O": 86}}], "zero_point_energy_meV_per_atom": 68.0, "vibrational_free_energy_meV_per_atom": {"50 K": 68, "100 K": 66, "200 K": 56, "298 K": 39, "600 K": -48, "1000 K": -219}, "vibrational_entropy_J_per_K_mol_atoms": {"50 K": 1.6, "100 K": 5.3, "200 K": 13.2, "298 K": 19.9, "600 K": 34.8, "1000 K": 46.9}, "isochoric_heat_capacity_J_per_K_mol_atoms": {"50 K": 3.3, "100 K": 8.0, "200 K": 14.9, "298 K": 18.8, "600 K": 23.0, "1000 K": 24.2}, "isochoric_specific_heat_at_298_K_J_per_g_K": 0.504, "mean_on_site_force_constant_N_per_m": {"Sr": 93, "Ru": 572, "V": 413, "O": 215}, "rms_displacement_along_one_axis_at_298_K_Å": {"Sr": 0.096, "Ru": 0.076, "V": 0.083, "O": 0.097}, "rms_displacement_along_one_axis_at_0_K_Å": {"Sr": 0.043, "Ru": 0.034, "V": 0.041, "O": 0.059}, "rms_displacement_by_axis_at_298_K_Å": {"Sr": {"c": 0.082, "perpendicular to c": 0.103}, "Ru": {"c": 0.085, "perpendicular to c": 0.071}, "V": {"c": 0.09, "perpendicular to c": 0.079}, "O": {"c": 0.103, "perpendicular to c": 0.094}}}, "ground_state": {"method": "r²SCAN", "program": "dft", "energy_above_hull_meV_per_atom": 63, "magnetic_order": "antiferromagnetic"}, "notes_on_the_results": {"notes": ["At Γ the optical modes are at 48, 81, 99, 119, 120, 120, 132, 137, 155, 172, 195, 208, 210, 211, 213, 231, 248, 258, 259, 260, 266, 282, 283, 304, 313, 314, 350, 390, 393, 394, 450, 456, 468, 489, 501, 502, 518, 539, 557, 571, 571, 589, 660, 675, 675, 677, 691, 713, 729, 738 and 739 cm⁻¹. That is without the field of a longitudinal wave, with which the highest is 760 cm⁻¹.", "On the zone's boundary, where a wave doubles the cell, the lowest mode at each point is 49 cm⁻¹ at q = (1/2, 0, 0), 56 cm⁻¹ at q = (0, 1/4, 1/4), 61 cm⁻¹ at q = (0, 0, 1/2), 62 cm⁻¹ at q = (1/4, 0, 1/4), 63 cm⁻¹ at q = (1/2, −1/4, 1/4) and 87 cm⁻¹ at q = (1/4, 1/4, 1/4). The softest has 40% of its kinetic energy on Sr, 27% on O, 21% on Ru and 12% on V, and moves the atoms mostly perpendicular to c.", "The forces are those of its calculated antiferromagnetic order at 0 K.", "The remaining notes are on the crystal's structure and ground state.", "Without a U, the gap in r²SCAN of a compound with moments on an open d shell can be several times too narrow.", "The ground state leaves out spin–orbit coupling, which is strong on Ru, and can change or remove the moments, and with them the order and any gap."]}, "run_times": {"this_property": ["r²SCAN single point, 487 runs (spin-polarised): from 45 s (36 atoms, 72 k-points) to 7.8 min (72 atoms, 36 k-points) on 16 vCPUs, summing to 20 h.", "PBEsol+U single point, 2 runs (36 atoms, spin-polarised): 30 s (18 k-points) and 50 s (100 k-points) on 16 vCPUs.", "PBEsol+U relaxation (36 atoms, 18 k-points, spin-polarised, 7 steps): 32 s on 16 vCPUs (Intel Xeon).", "PBEsol+U single point with band energies, 3 runs (36 atoms, 100 k-points, spin-polarised): from 43 s (bands at 21 k-points) to 2.1 min (bands at 42 k-points) on 16 vCPUs, summing to 5.0 min.", "PBEsol+U DFPT permittivity and Born charges with their ground state (36 atoms, 60 k-points, further k-points of its own for the field's response, spin-polarised): 5.2 min on 16 vCPUs (Intel Xeon).", "phonopy, phonon spectrum and thermal properties from given force constants (18 atoms): 23 s on 4 vCPUs (Intel Xeon).", "phonopy, phonon density of states from given force constants (18 atoms): 9 s on 4 vCPUs (Intel Xeon).", "phonopy, phonon dispersion from given force constants (18 atoms): 2 s on 4 vCPUs (Intel Xeon).", "Together these used 322 vCPU-hours."]}}